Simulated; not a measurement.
{"formula": "AgAlSiTe4", "space_group": "I-4", "property": "Pockels effect", "method": {"name": "r²SCAN perturbation theory for χ⁽²⁾, the Raman tensors and the Born charges, and r²SCAN+rVV10 finite displacements for the vibrations at Γ, in a clamped cell at 0 K and at low optical frequency", "program": "The DFT code, with our own scripts for combining those by Veithen, Gonze and Ghosez's formula", "known_error": "In our tests on three crystals whose gaps in r²SCAN are under 1.5 eV, CdSe's r was 0.9 times the measured one, GaAs's 1.4 times, and CuCl's had the wrong sign."}, "notes": ["r is in Voigt's notation, with x, y and z along a, b and c. Symmetry gives the entries that aren't listed, and all change sign in the inverted crystal.", "Each largest value is over all polarisations of the light and directions of the field. The field's sense, which isn't given, is the one that makes r positive, and its parts' signs follow that.", "A field E changes the refractive index n by −n³rE/2.", "The values leave out spin–orbit coupling.", "The remaining notes are on the crystal's structure and ground state.", "r²SCAN+rVV10 puts Cu's and Ag's filled d levels too high, so such a compound's gap is typically 0.6 to 1.1 eV too narrow, and can close.", "With spin–orbit coupling a gap in r²SCAN+rVV10 is usually too narrow, so it needn't be nearer the real one than the gap without."], "values": {"largest_r_pm_per_V": 5.87, "largest_n3r_pm_per_V": 150, "largest_n3r_over_the_permittivity_along_the_field_pm_per_V": 14.5, "of_the_largest_r": {"light_polarised": "at θ = 52° from z and φ = −34° from x", "field": "at θ = 61° from z and φ = −32° from x", "electrons_part_pm_per_V": 4.86, "ions_part_pm_per_V": 1.01, "clamped_permittivity_along_the_field": 10.4, "vibrations_that_give_most": [{"frequency_cm-1": 46, "part_pm_per_V": 0.48, "kinetic_energy": "61% on Te and 35% on Ag"}, {"frequency_cm-1": 125, "part_pm_per_V": 0.21, "kinetic_energy": "53% on Te and 46% on Ag"}, {"frequency_cm-1": 139, "part_pm_per_V": 0.18, "kinetic_energy": "73% on Te and 26% on Ag"}]}, "r_pm_per_V": {"r41": -4.85, "r63": -4.27, "r51": 2.12, "r13": 1.69}, "electrons_parts_pm_per_V": {"r41": -3.95, "r63": -3.96, "r51": 1.52, "r13": 1.53}, "ions_parts_pm_per_V": {"r41": -0.9, "r63": -0.32, "r51": 0.59, "r13": 0.17}, "refractive_indices_for_light_polarised": {"across c": 2.947, "along c": 2.949}}, "structure": {"cell": {"a": 6.102, "c": 11.409}, "sites": [["Ag", "2a", 0, 0, 0], ["Al", "2c", 0, 0.5, 0.25], ["Si", "2b", 0, 0, 0.5], ["Te", "8g", 0.2169, 0.2472, 0.6352]], "relaxed_in": "r²SCAN+rVV10", "starting_structure": "a calculated one, made by putting other elements into a structure from the Materials Project or the Crystallography Open Database and relaxing it with the learned potential PET-OMat"}, "ground_state": {"method": "r²SCAN+rVV10", "program": "dft", "energy_above_hull_meV_per_atom": 0, "magnetic_order": "none"}, "notes_on_the_results": {"notes": ["The electrons' response keeps r²SCAN's own gap, which is about 1.4 eV on its k-mesh, though a mesh can miss the band edges. The cell is clamped, as above its acoustic resonances, so the part that a piezoelectric strain adds is left out.", "The product n³r is largest for about the same light and field as r.", "The ratio of n³r to the clamped permittivity along the field is largest for about the same light and field as r."]}, "run_times": {"this_property": ["r²SCAN DFPT Raman tensors and χ⁽²⁾ with their ground state (7 atoms, 4×4×4 k-mesh, 6×6×6 k-mesh for the density and further k-points of its own for the field's response): 7.5 min on 16 vCPUs (Intel Xeon).", "r²SCAN+rVV10 finite-difference Γ-point phonons with their ground state (7 atoms, 75 k-points): 40 s on 16 vCPUs (AMD EPYC).", "r²SCAN DFPT permittivity and Born charges with their ground state (7 atoms, 75 k-points, further k-points of its own for the field's response): 16 s on 16 vCPUs (AMD EPYC).", "Together these used 2.3 vCPU-hours."]}}